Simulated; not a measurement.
{"formula": "SrMoSiO5", "space_group": "C2/c", "property": "surface energy and band edges", "of": {"face": "(1 0 0)", "termination": "O, with O at 0.53 Å and SrMoSiO at 1.14 Å beneath it as cut"}, "method": {"name": "r²SCAN+U (U = 2.7 eV on Mo) on a slab", "program": "dft", "known_error": "Magnets with a gap are untested, and on ten faces of other crystals ionisation energies were on average 0.8 eV too low in r²SCAN and 0.4 eV off in HSE06, and up to 1.7 and 1.1 too low. No slab in those tests had a U."}, "notes": ["The slab was started in the crystal's magnetic order, and no other was tried at the face.", "The band edges are the crystal's own, and leave out the face's states in the gap.", "The moments are sizes, for each element's outermost atoms, however deep those lie. Each is within a sphere whose radius is about 0.4 of its atom's shortest bond, so a change in that bond at the face changes the value by that alone.", "The cut breaks 6.0 Mo–O (2.08 Å) and 6.0 Sr–O (2.54 Å) bonds per nm², for the two new faces together.", "In the slab's middle, the orbitals that have a U started from the crystal's own filling. Near its faces they went on from a thinner slab's, which had started from that too. The free atoms were slightly shaken. The outer ions' other fillings weren't searched, and one may lie lower.", "The slab is bare and stoichiometric. A learned potential (PET-OMat) chose its cut and starting positions, from which r²SCAN+U relaxed it, with its middle held. A reconstruction may have been missed.", "The remaining notes are on the crystal's structure and ground state.", "The gap in r²SCAN+U may be too narrow, but a U on Mo or W can also open a gap in a crystal that is really a metal.", "r²SCAN+U can choose the wrong magnetic order, or give one to a crystal that really has none."], "values": {"surface_energy_J_per_m2": 0.9, "ionisation_energy_eV": 4.91, "electron_affinity_eV": 3.87, "gap_at_face_eV": 0.88, "empty_surface_states_below_conduction_bottom_eV": 0.16, "tensile_surface_stress_averaged_over_directions_N_per_m": 2.2, "outer_atoms_move_out_from_slab_middle_A": {"O": -0.18}, "moment_within_spheres_of_topmost_atoms_μB": {"Mo": 1.07}, "their_moment_within_spheres_in_the_crystal_μB": {"Mo": 1.07}}, "structure": {"cell": {"a": 6.795, "b": 9.088, "c": 7.295, "beta": 114.25}, "sites": [["Sr", "4e", 0, 0.3338, 0.25], ["Mo", "4a", 0, 0, 0], ["Si", "4e", 0, 0.6852, 0.25], ["O", "4e", 0, 0.0629, 0.25], ["O", "8f", 0.0975, 0.2145, 0.6197], ["O", "8f", 0.1838, 0.4258, 0.9045]], "relaxed_in": "r²SCAN+U (U = 2.7 eV on Mo)", "starting_structure": "a calculated one from the Alexandria database", "slab": {"atoms": 96, "thickness_A": 18.6, "surface_cell": {"a": 7.3, "b": 9.09, "gamma": 90.0}}}, "ground_state": {"method": "r²SCAN+U", "program": "dft", "energy_above_hull_meV_per_atom": 2, "magnetic_order": "antiferromagnetic"}, "notes_on_the_results": {"notes": ["A calculation of the band edges in HSE06 failed."]}, "run_times": {"this_property": ["The learned potential PET-OMat, first guess at the structure, which DFT may not use (32 atoms): 8 s on 4 vCPUs (Intel Xeon).", "The learned potential PET-OMat, screening and relaxations of candidate slabs, 4 runs: from 2.8 min (at most 96 atoms, 1 face) to 11 min (at most 96 atoms, 10 faces) on 16 vCPUs (AMD EPYC), summing to 25 min.", "r²SCAN+U relaxation in a fixed cell, 11 runs (spin-polarised): from 47 s (32 atoms, 30 k-points, 6 steps) to 11 min (160 atoms, 6 k-points, cell with vacuum, 7 steps) on 16 vCPUs (AMD EPYC), summing to 39 min.", "r²SCAN+U single point, 21 runs (spin-polarised): from 13 s (32 atoms, 36 k-points) to 21 min (96 atoms, 40 k-points, cell with vacuum) on 16 vCPUs (AMD EPYC), summing to 76 min.", "r²SCAN+U single point with band energies, 4 runs (spin-polarised): from 12 s (32 atoms, 3×3×3 k-mesh, bands at 1 k-point) to 16 min (160 atoms, 12 k-points, bands at 17 k-points, cell with vacuum) on 16 vCPUs (AMD EPYC), summing to 28 min.", "HSE06 single point with band energies, 2 runs (32 atoms, 3×3×3 k-mesh, bands at 5 k-points, spin-polarised): 67 to 89 s each on 16 vCPUs (AMD EPYC).", "PBEsol+U single point, 2 runs (32 atoms, 8 k-points, spin-polarised): 11 to 13 s each on 4 vCPUs (AMD EPYC).", "PBEsol+U search for the lowest filling of the orbitals (32 atoms, 8 k-points, spin-polarised, light settings): 1.7 min on 4 vCPUs (AMD EPYC).", "HSE06 single point, unfinished (64 atoms, 6 k-points, spin-polarised, cell with vacuum): 13 h on 16 vCPUs (AMD EPYC).", "HSE06 single point, unfinished (96 atoms, 6 k-points, spin-polarised, cell with vacuum): 5.1 h on 32 vCPUs (AMD EPYC).", "HSE06 single point (64 atoms, 6 k-points, spin-polarised, cell with vacuum): 74 min on 32 vCPUs (AMD EPYC).", "Together these used 448 vCPU-hours.", "These runs were for 4 cuts of its faces together."]}}